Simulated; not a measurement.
{"formula": "Ge", "space_group": "P4_32_12", "property": "refractive index and optical absorption", "method": {"name": "r²SCAN by independent particles, moved to HSE06's gap, without excitons, local fields, phonons or spin–orbit coupling", "program": "dft", "known_error": "In our tests on 54 crystals with direct gaps over 1.2 eV, it missed the refractive index measured below the gap by 3% on average, while Abbe numbers were about a quarter too high, and absorption near the edge was often only half the measured."}, "notes": ["Coordinates of k are in the reciprocal axes of the conventional cell.", "The remaining notes are on the crystal's structure and ground state.", "The measured crystal that matches it was made under high pressure, and may be only metastable at normal pressure.", "A real form can lie above another if it is made at high pressure or temperature. DFT can also misrank two forms, as r²SCAN puts rutile above anatase, and hcp Co above bcc."], "caution": "The crystal's structure or ground state is in some doubt; see the notes after the results.", "structure": {"cell": {"a": 5.948, "c": 7.09}, "sites": [["Ge", "4a", 0.0846, 0.0846, 0], ["Ge", "8b", 0.1272, 0.6692, 0.9944]], "relaxed_in": "r²SCAN", "starting_structure": "a measured one from the Crystallography Open Database"}, "values": {"refractive_index_at_long_wavelengths": 4.89, "electronic_permittivity": 23.9, "refractive_index_at_589_nm": 6.48, "refractive_index_at_589_nm_by_polarisation": {"across c": 6.73, "along c": 5.95}, "birefringence_at_long_wavelengths": 0.469, "birefringence_at_589_nm": 0.774, "abbe_number": null, "onset_of_direct_absorption_at_1_per_μm_eV": 0.99, "onset_above_band_gap_eV": 0.05, "onset_of_direct_absorption_at_10_per_μm_eV": 1.55, "direct_absorption_at_589_nm_per_μm": 43, "efficiency_of_an_ideal_solar_cell_0.5_μm_thick_by_direct_absorption_percent": 29.0}, "measured": ["Measured on Ge (Fd-3m): electronic permittivity 15.9.", "Measured on Ge (Fd-3m): electronic permittivity 15.6 (square of refractive index, optical refractive index).", "Measured on Ge (Fd-3m): electronic permittivity 16 (square of refractive index).", "Measured on Ge (Fd-3m): refractive index 4.1016 (at 2058.1 nm, 300 K).", "Measured on Ge (Fd-3m): refractive index 4 (rounded).", "Measured on Ge (amorphous): refractive index 4 (long-wavelength limit).", "Measured on Ge (diamond, Fd-3m): refractive index 4 (300 K).", "Measured on Ge (Fd-3m): refractive index 4.0032 (at 10000 nm, low resistivity n-type)."], "ground_state": {"method": "r²SCAN", "program": "dft", "energy_above_hull_meV_per_atom": 177, "magnetic_order": "none"}, "notes_on_the_results": {"notes": ["Every transition is moved up by 0.24 eV, which makes the least direct gap 0.96 eV, as in HSE06. The band gap in HSE06 is 0.94 eV, and without phonons nothing is absorbed between the two.", "The transition across r²SCAN's least direct gap, at a point near k = (0.34, 0.34, 0), is allowed: its Kane energy 2|p|²/m is 3.10 eV, as a mean over polarisations (4.6 across c and 0.00 along c).", "Some polarisation reaches 1 per μm at 0.98 eV, and at 1.24 eV all of them do, a spread of 0.27 eV. By axis, it is first reached at 0.98 eV across c and 1.24 eV along c.", "Up to 8 eV, the mean ε₂, smoothed, has a peak of 43 at 2.6 eV.", "Light of 589 nm lies above the direct gap, so the index there is the real part of a complex one, which we haven't tested and which can change fast with the wavelength. The mean index doesn't rise from 656 nm to 486, where it is 6.37 and 5.97, so it has no Abbe number.", "Sunlight (AM1.5G) offers 51.4 mA/cm² above the band gap of 0.94 eV, of which a film 500 nm thick on a mirror, with no reflection at its front, absorbs 48.3. With only the radiative loss of a perfect absorber with that gap, a film's efficiency would be 29.0%.", "The onsets share the error of HSE06's gap. In our tests on 27 semiconductors to which it gave under 1 eV, HSE06 missed the measured gap by 0.2 eV on average.", "The remaining notes are on the crystal's structure and ground state.", "Another structure of this formula, a measured one (COD 9011999) in space group Fd-3m, lies 176 meV per atom below the crystal.", "At its size, the gap in r²SCAN is typically 20 to 40% too narrow, by our tests, and can be under half the real one."]}, "run_times": {"this_property": ["HSE06 single point with band energies (12 atoms, 64 k-points, bands at 4 k-points): 68 s on 16 vCPUs (AMD EPYC).", "r²SCAN single point with independent-particle optics, 2 runs (12 atoms, 150 k-points): 25 s (1 k-point for the optics, 18 empty bands) and 6.3 min (49 empty bands) on 4 vCPUs (AMD EPYC).", "Together these used 45 vCPU-minutes."]}}